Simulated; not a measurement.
{"formula": "Rb2CoPt2Se4", "space_group": "C2/m", "property": "orbital make-up of the electronic states", "method": {"name": "r²SCAN+rVV10, with Löwdin's projections of the states", "program": "our DFT code", "known_error": "In our tests on 61 crystals, our DFT code and VASP agreed within 0.05 eV on a centre and 1 point on a share nine times in ten, but another choice of orbitals often changes a share by 10 to 60% of itself, and typically moves a centre by 0.1 eV, or by 0.3 for an early metal's d and 0.7 for a metal's p."}, "notes": ["Our DFT code projects the states on free atoms' orbitals, made orthogonal by Löwdin's method, and our own script averages over energy, so counts and shares are approximate.", "A shell's centre is the mean energy of the middle 80% of its filled states, over all its element's atoms, and its marks are the means around their 10% and 90% points. Its count includes its share of the bonds, so a formally empty shell has one too.", "Energies are from the valence-band top, and states are counted down to −12 eV, or −17 for Rb 4p and Se 4p. A shell may have gaps between its marks, so its centre is a mean and needn't be a level. Weight in a distant band can pull a mark far out, and the centre too.", "The shares of the highest filled and the lowest empty state are means over any states that are degenerate with them. Those within 0.3 eV can differ, since a flatter band nearby can outweigh that state.", "The rest of the states lies in shells that aren't named, such as most elements' outer s, or in no orbital, as between the atoms. Most metals' empty p shells aren't projected on, so their neighbours' counts and shares take in part of that weight.", "These states are calculated without spin–orbit coupling, which would split Pt 5d, Rb 4p and Se 4p.", "The remaining notes are on the crystal's structure and ground state.", "r²SCAN's large moments can open a gap in a chalcogenide or pnictide of Fe, Co or Ni that is really a metal, as FeSe is, though a real gap may also be over twice as wide.", "r²SCAN+rVV10 can choose the wrong magnetic order, or give one to a crystal that really has none."], "values": {"filled_shells": {"Rb 4p": {"electrons_per_atom": 6.0, "centre_eV": -11.79, "lower_mark_eV": -11.9, "upper_mark_eV": -11.7}, "Co 3d": {"electrons_per_atom": 7.8, "centre_eV": -1.61, "lower_mark_eV": -3.9, "upper_mark_eV": -0.3}, "Pt 5d": {"electrons_per_atom": 8.8, "centre_eV": -3.09, "lower_mark_eV": -5.5, "upper_mark_eV": -1.3}, "Se 4p": {"electrons_per_atom": 4.6, "centre_eV": -3.69, "lower_mark_eV": -5.9, "upper_mark_eV": -1.1}}, "shares_within_0.3_eV_of_the_valence_band_top_percent": {"Co 3d": 59, "Se 4p": 20, "Pt 5d": 16, "the rest": 5}, "shares_within_0.3_eV_of_the_conduction_band_bottom_percent": {"Se 4p": 42, "Co 3d": 32, "Pt 5d": 13, "the rest": 12}, "shares_of_the_highest_filled_state_percent": {"Co 3d": 68, "Pt 5d": 14, "Se 4p": 13, "the rest": 5}, "shares_of_the_lowest_empty_state_percent": {"Se 4p": 39, "Pt 5d": 26, "Co 3d": 11, "the rest": 23}}, "structure": {"cell": {"a": 6.663, "b": 13.599, "c": 5.996, "beta": 119.73}, "sites": [["Rb", "4g", 0, 0.3506, 0], ["Co", "2a", 0, 0, 0], ["Pt", "2c", 0, 0, 0.5], ["Pt", "2d", 0, 0.5, 0.5], ["Se", "8j", 0.1752, 0.1173, 0.3318]], "relaxed_in": "r²SCAN+rVV10", "starting_structure": "a calculated one, made by putting other elements into a structure from the Materials Project or the Crystallography Open Database and relaxing it with the learned potential PET-OMat"}, "ground_state": {"method": "r²SCAN+rVV10", "program": "our DFT code", "energy_above_hull_meV_per_atom": 48, "magnetic_order": "antiferromagnetic"}, "notes_on_the_results": {"notes": ["The highest energy at which Rb 4p holds most of the states is −11.58 eV, and the next band begins 4.80 eV above that.", "The remaining notes are on the crystal's structure and ground state.", "The crystal's relaxation began in space group Fmmm with 9 atoms in the primitive cell, and didn't keep that symmetry."]}, "run_times": {"this_property": ["Our DFT code, r²SCAN+rVV10 single point with density of states (18 atoms, 60 k-points, 480-point k-mesh for the density of states, spin-polarised): 5.4 min on 16 vCPUs (Intel Xeon)."]}}